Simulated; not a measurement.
{"series": "the reactions of one bond (at Si156–O185, one of the stack's own Si–O bonds) in a stack of amorphous SiO₂ on amorphous InGaZnO₄, by the reagent", "what_changes": "the reagent", "about": "These values are gathered from the members' own records, and the series may have further members that aren't given here. A pair of members is compared in the methods that have both. The methods disagree on it if two put it in opposite orders, each by more than any stated margin, and it's otherwise too close to tell if one is within that margin. Signs are counted likewise. A percentage is null where the mean size is within the margin. Agreement between methods doesn't show that they're right.", "quantities": [{"quantity": "the barrier from the start, in eV", "methods_and_checks": ["Plane-wave PAW DFT, with waves that fade out about a cutoff of 510 eV and end at 561, the one k-point (¼, ¼, ¼) and 0.01 eV of Gaussian smearing. A learned potential proposed each route, and r²SCAN and HSE06 each relaxed its ends and its elastic band, unless a member's note says otherwise. The other hybrids are single points on HSE06's path, and the other functionals on r²SCAN's. Each member has its own lowest route, so the partner atoms can differ, as well as what the series changes. A route has a start and an end. Each is this route's own local minimum, with the reactants or the products side by side, and their lowest form can lie well under it. Against 10 measured activation energies of H₂'s reaction with dangling bonds and of the H's loss, with zero-point terms, HSE06 was 0.35 eV off on average (16% of their size). That missed our marks, but beat predicting no change between like cases. The others' mean misses were: HISS 0.36 eV (17%), r²SCAN 0.39 eV (18%). At the Si and Ge of a channel, its barriers counted from H₂ in the gas were on average 0.33 eV too low (21%), and its energies to free an H atom 0.48 eV too high (18%). Some of the measured barriers count from H₂ dissolved in the oxide, which could move that first error by 0.1 eV (6%) either way. Those are all in Si, SiGe, SiC or SiO₂, and no other material's, passivant's or step's energy was checked."], "members": [{"member": "HF", "note": "The step is Si–O + HF → Si–F + H–O. In HSE06 and r²SCAN an atom over 5 Å away moves by over 0.4 Å between the ends, so the energies may include a change in the stack itself.", "HSE06": 1.42, "HISS": 1.41, "r²SCAN": 1.45, "r²SCAN+rVV10": 1.46, "RPBE": 1.24}, {"member": "H₂", "note": "The step is Si–O + H₂ → Si–H + H–O. In HSE06 and r²SCAN the program warned that an end may lie above its minimum, which would make the barrier from it too low. In HSE06 the path passes a well of at least 0.71 eV, so it is more than one step, and only one of its tops was climbed. In HSE06 the path dips at least 0.30 eV under its start on that side of the top, so the barrier from that dip is higher. In HSE06 the path dips at least 0.71 eV under its end on that side of the top, so the barrier from that dip is higher. In r²SCAN the path passes a well of at least 0.72 eV, so it is more than one step, and only one of its tops was climbed. In r²SCAN the path dips at least 0.18 eV under its start on that side of the top, so the barrier from that dip is higher. In r²SCAN the path dips at least 0.72 eV under its end on that side of the top, so the barrier from that dip is higher. In r²SCAN another route's end, with the products placed otherwise, lies 0.10 eV under this one's, so the barrier from there is that much higher.", "HSE06": 1.86, "HISS": 1.84, "r²SCAN": 1.8, "r²SCAN+rVV10": 1.8, "RPBE": 1.83}, {"member": "H₂O", "note": "The step is Si–O + H₂O → Si–OH + H–O. In r²SCAN another route's end, with the products placed otherwise, lies 0.82 eV under this one's, so the barrier from there is that much higher. The two paths differ in whether Zn44–O89 changes, so some of the functionals' spread may come from that.", "HSE06": 1.51, "HISS": 1.61, "r²SCAN": 1.55, "r²SCAN+rVV10": 1.56, "RPBE": 1.3}], "agreement": {"margin": 0.05, "all methods": {"on_each_member's_sign": {"agree": 3, "disagree": 0}, "on_each_pair's_order": {"agree": 3, "disagree": 0}}, "HISS against HSE06": {"on_each_member's_sign": {"agree": 3, "disagree": 0}, "on_each_pair's_order": {"agree": 3, "disagree": 0}, "mean_difference": 0.0233, "mean_absolute_difference_as_percent_of_the_mean_size": 2.7, "mean_absolute_difference_in_changes_between_members_as_percent_of_their_mean_size": 27.3}, "r²SCAN against HSE06": {"on_each_member's_sign": {"agree": 3, "disagree": 0}, "on_each_pair's_order": {"agree": 3, "disagree": 0}, "mean_difference": 0.00333, "mean_absolute_difference_as_percent_of_the_mean_size": 2.7, "mean_absolute_difference_in_changes_between_members_as_percent_of_their_mean_size": 22.7}, "r²SCAN+rVV10 against HSE06": {"on_each_member's_sign": {"agree": 3, "disagree": 0}, "on_each_pair's_order": {"agree": 3, "disagree": 0}, "mean_difference": 0.01, "mean_absolute_difference_as_percent_of_the_mean_size": 3.1, "mean_absolute_difference_in_changes_between_members_as_percent_of_their_mean_size": 25.0}, "RPBE against HSE06": {"on_each_member's_sign": {"agree": 3, "disagree": 0}, "on_each_pair's_order": {"agree": 3, "disagree": 0}, "mean_difference": -0.14, "mean_absolute_difference_as_percent_of_the_mean_size": 8.8, "mean_absolute_difference_in_changes_between_members_as_percent_of_their_mean_size": 40.9}}}, {"quantity": "the reverse barrier, in eV", "methods_and_checks": ["Plane-wave PAW DFT, with waves that fade out about a cutoff of 510 eV and end at 561, the one k-point (¼, ¼, ¼) and 0.01 eV of Gaussian smearing. A learned potential proposed each route, and r²SCAN and HSE06 each relaxed its ends and its elastic band, unless a member's note says otherwise. The other hybrids are single points on HSE06's path, and the other functionals on r²SCAN's. Each member has its own lowest route, so the partner atoms can differ, as well as what the series changes. A route has a start and an end. Each is this route's own local minimum, with the reactants or the products side by side, and their lowest form can lie well under it. Against 10 measured activation energies of H₂'s reaction with dangling bonds and of the H's loss, with zero-point terms, HSE06 was 0.35 eV off on average (16% of their size). That missed our marks, but beat predicting no change between like cases. The others' mean misses were: HISS 0.36 eV (17%), r²SCAN 0.39 eV (18%). At the Si and Ge of a channel, its barriers counted from H₂ in the gas were on average 0.33 eV too low (21%), and its energies to free an H atom 0.48 eV too high (18%). Some of the measured barriers count from H₂ dissolved in the oxide, which could move that first error by 0.1 eV (6%) either way. Those are all in Si, SiGe, SiC or SiO₂, and no other material's, passivant's or step's energy was checked."], "members": [{"member": "HF", "note": "The step is Si–O + HF → Si–F + H–O. In HSE06 and r²SCAN an atom over 5 Å away moves by over 0.4 Å between the ends, so the energies may include a change in the stack itself.", "HSE06": 1.14, "HISS": 1.15, "r²SCAN": 1.2, "r²SCAN+rVV10": 1.22, "RPBE": 1.03}, {"member": "H₂", "note": "The step is Si–O + H₂ → Si–H + H–O. In HSE06 and r²SCAN the program warned that an end may lie above its minimum, which would make the barrier from it too low. In HSE06 the path passes a well of at least 0.71 eV, so it is more than one step, and only one of its tops was climbed. In HSE06 the path dips at least 0.30 eV under its start on that side of the top, so the barrier from that dip is higher. In HSE06 the path dips at least 0.71 eV under its end on that side of the top, so the barrier from that dip is higher. In r²SCAN the path passes a well of at least 0.72 eV, so it is more than one step, and only one of its tops was climbed. In r²SCAN the path dips at least 0.18 eV under its start on that side of the top, so the barrier from that dip is higher. In r²SCAN the path dips at least 0.72 eV under its end on that side of the top, so the barrier from that dip is higher. In r²SCAN another route's end, with the products placed otherwise, lies 0.10 eV under this one's, so the barrier from there is that much higher.", "HSE06": 0.59, "HISS": 0.52, "r²SCAN": 0.52, "r²SCAN+rVV10": 0.53, "RPBE": 0.6}, {"member": "H₂O", "note": "The step is Si–O + H₂O → Si–OH + H–O. In r²SCAN another route's end, with the products placed otherwise, lies 0.82 eV under this one's, so the barrier from there is that much higher. The two paths differ in whether Zn44–O89 changes, so some of the functionals' spread may come from that.", "HSE06": 1.04, "HISS": 1.19, "r²SCAN": 1.0, "r²SCAN+rVV10": 0.99, "RPBE": 0.75}], "agreement": {"margin": 0.05, "all methods": {"on_each_member's_sign": {"agree": 3, "disagree": 0}, "on_each_pair's_order": {"agree": 2, "disagree": 0, "too_close_to_tell": 1}}, "HISS against HSE06": {"on_each_member's_sign": {"agree": 3, "disagree": 0}, "on_each_pair's_order": {"agree": 2, "disagree": 0, "too_close_to_tell": 1}, "mean_difference": 0.03, "mean_absolute_difference_as_percent_of_the_mean_size": 8.3, "mean_absolute_difference_in_changes_between_members_as_percent_of_their_mean_size": 40.0}, "r²SCAN against HSE06": {"on_each_member's_sign": {"agree": 3, "disagree": 0}, "on_each_pair's_order": {"agree": 3, "disagree": 0}, "mean_difference": -0.0167, "mean_absolute_difference_as_percent_of_the_mean_size": 6.1, "mean_absolute_difference_in_changes_between_members_as_percent_of_their_mean_size": 23.6}, "r²SCAN+rVV10 against HSE06": {"on_each_member's_sign": {"agree": 3, "disagree": 0}, "on_each_pair's_order": {"agree": 3, "disagree": 0}, "mean_difference": -0.01, "mean_absolute_difference_as_percent_of_the_mean_size": 6.9, "mean_absolute_difference_in_changes_between_members_as_percent_of_their_mean_size": 25.5}, "RPBE against HSE06": {"on_each_member's_sign": {"agree": 3, "disagree": 0}, "on_each_pair's_order": {"agree": 3, "disagree": 0}, "mean_difference": -0.13, "mean_absolute_difference_as_percent_of_the_mean_size": 14.8, "mean_absolute_difference_in_changes_between_members_as_percent_of_their_mean_size": 54.5}}}, {"quantity": "the reaction energy, in eV", "methods_and_checks": ["Plane-wave PAW DFT, with waves that fade out about a cutoff of 510 eV and end at 561, the one k-point (¼, ¼, ¼) and 0.01 eV of Gaussian smearing. A learned potential proposed each route, and r²SCAN and HSE06 each relaxed its ends and its elastic band, unless a member's note says otherwise. The other hybrids are single points on HSE06's path, and the other functionals on r²SCAN's. Each member has its own lowest route, so the partner atoms can differ, as well as what the series changes. A route has a start and an end. Each is this route's own local minimum, with the reactants or the products side by side, and their lowest form can lie well under it. Against 10 measured activation energies of H₂'s reaction with dangling bonds and of the H's loss, with zero-point terms, HSE06 was 0.35 eV off on average (16% of their size). That missed our marks, but beat predicting no change between like cases. The others' mean misses were: HISS 0.36 eV (17%), r²SCAN 0.39 eV (18%). At the Si and Ge of a channel, its barriers counted from H₂ in the gas were on average 0.33 eV too low (21%), and its energies to free an H atom 0.48 eV too high (18%). Some of the measured barriers count from H₂ dissolved in the oxide, which could move that first error by 0.1 eV (6%) either way. Those are all in Si, SiGe, SiC or SiO₂, and no other material's, passivant's or step's energy was checked."], "members": [{"member": "HF", "note": "The step is Si–O + HF → Si–F + H–O. In HSE06 and r²SCAN an atom over 5 Å away moves by over 0.4 Å between the ends, so the energies may include a change in the stack itself.", "HSE06": 0.28, "HISS": 0.26, "r²SCAN": 0.25, "r²SCAN+rVV10": 0.24, "RPBE": 0.21}, {"member": "H₂", "note": "The step is Si–O + H₂ → Si–H + H–O. In HSE06 and r²SCAN the program warned that an end may lie above its minimum, which would make the barrier from it too low. In HSE06 the path passes a well of at least 0.71 eV, so it is more than one step, and only one of its tops was climbed. In HSE06 the path dips at least 0.30 eV under its start on that side of the top, so the barrier from that dip is higher. In HSE06 the path dips at least 0.71 eV under its end on that side of the top, so the barrier from that dip is higher. In r²SCAN the path passes a well of at least 0.72 eV, so it is more than one step, and only one of its tops was climbed. In r²SCAN the path dips at least 0.18 eV under its start on that side of the top, so the barrier from that dip is higher. In r²SCAN the path dips at least 0.72 eV under its end on that side of the top, so the barrier from that dip is higher. In r²SCAN another route's end, with the products placed otherwise, lies 0.10 eV under this one's, so the barrier from there is that much higher.", "HSE06": 1.27, "HISS": 1.32, "r²SCAN": 1.29, "r²SCAN+rVV10": 1.27, "RPBE": 1.23}, {"member": "H₂O", "note": "The step is Si–O + H₂O → Si–OH + H–O. In r²SCAN another route's end, with the products placed otherwise, lies 0.82 eV under this one's, so the barrier from there is that much higher. The two paths differ in whether Zn44–O89 changes, so some of the functionals' spread may come from that.", "HSE06": 0.47, "HISS": 0.42, "r²SCAN": 0.56, "r²SCAN+rVV10": 0.58, "RPBE": 0.55}], "agreement": {"margin": 0.05, "all methods": {"on_each_member's_sign": {"agree": 3, "disagree": 0}, "on_each_pair's_order": {"agree": 3, "disagree": 0}}, "HISS against HSE06": {"on_each_member's_sign": {"agree": 3, "disagree": 0}, "on_each_pair's_order": {"agree": 3, "disagree": 0}, "mean_difference": -0.00667, "mean_absolute_difference_as_percent_of_the_mean_size": 5.9, "mean_absolute_difference_in_changes_between_members_as_percent_of_their_mean_size": 10.1}, "r²SCAN against HSE06": {"on_each_member's_sign": {"agree": 3, "disagree": 0}, "on_each_pair's_order": {"agree": 3, "disagree": 0}, "mean_difference": 0.0267, "mean_absolute_difference_as_percent_of_the_mean_size": 6.9, "mean_absolute_difference_in_changes_between_members_as_percent_of_their_mean_size": 12.1}, "r²SCAN+rVV10 against HSE06": {"on_each_member's_sign": {"agree": 3, "disagree": 0}, "on_each_pair's_order": {"agree": 3, "disagree": 0}, "mean_difference": 0.0233, "mean_absolute_difference_as_percent_of_the_mean_size": 7.4, "mean_absolute_difference_in_changes_between_members_as_percent_of_their_mean_size": 15.2}, "RPBE against HSE06": {"on_each_member's_sign": {"agree": 3, "disagree": 0}, "on_each_pair's_order": {"agree": 3, "disagree": 0}, "mean_difference": -0.01, "mean_absolute_difference_as_percent_of_the_mean_size": 9.4, "mean_absolute_difference_in_changes_between_members_as_percent_of_their_mean_size": 15.2}}}, {"quantity": "the top's height over the separated reactants, with the site neutral, any molecule in the gas and any carrier at the band edge of amorphous InGaZnO₄, in eV", "methods_and_checks": ["Plane-wave PAW DFT, with waves that fade out about a cutoff of 510 eV and end at 561, the one k-point (¼, ¼, ¼) and 0.01 eV of Gaussian smearing. A learned potential proposed each route, and r²SCAN and HSE06 each relaxed its ends and its elastic band, unless a member's note says otherwise. The other hybrids are single points on HSE06's path, and the other functionals on r²SCAN's. Each member has its own lowest route, so the partner atoms can differ, as well as what the series changes. A route has a start and an end. Each is this route's own local minimum, with the reactants or the products side by side, and their lowest form can lie well under it. Against 10 measured activation energies of H₂'s reaction with dangling bonds and of the H's loss, with zero-point terms, HSE06 was 0.35 eV off on average (16% of their size). That missed our marks, but beat predicting no change between like cases. The others' mean misses were: HISS 0.36 eV (17%), r²SCAN 0.39 eV (18%). At the Si and Ge of a channel, its barriers counted from H₂ in the gas were on average 0.33 eV too low (21%), and its energies to free an H atom 0.48 eV too high (18%). Some of the measured barriers count from H₂ dissolved in the oxide, which could move that first error by 0.1 eV (6%) either way. Those are all in Si, SiGe, SiC or SiO₂, and no other material's, passivant's or step's energy was checked."], "members": [{"member": "HF", "note": "The step is Si–O + HF → Si–F + H–O. In HSE06 and r²SCAN an atom over 5 Å away moves by over 0.4 Å between the ends, so the energies may include a change in the stack itself.", "HSE06": 1.59, "HISS": 1.48, "r²SCAN": 1.36, "r²SCAN+rVV10": 1.19, "RPBE": 1.98}, {"member": "H₂", "note": "The step is Si–O + H₂ → Si–H + H–O. In HSE06 and r²SCAN the program warned that an end may lie above its minimum, which would make the barrier from it too low. In HSE06 the path passes a well of at least 0.71 eV, so it is more than one step, and only one of its tops was climbed. In HSE06 the path dips at least 0.30 eV under its start on that side of the top, so the barrier from that dip is higher. In HSE06 the path dips at least 0.71 eV under its end on that side of the top, so the barrier from that dip is higher. In r²SCAN the path passes a well of at least 0.72 eV, so it is more than one step, and only one of its tops was climbed. In r²SCAN the path dips at least 0.18 eV under its start on that side of the top, so the barrier from that dip is higher. In r²SCAN the path dips at least 0.72 eV under its end on that side of the top, so the barrier from that dip is higher. In r²SCAN another route's end, with the products placed otherwise, lies 0.10 eV under this one's, so the barrier from there is that much higher.", "HSE06": 2.18, "HISS": 2.1, "r²SCAN": 2.06, "r²SCAN+rVV10": 1.95, "RPBE": 2.5}, {"member": "H₂O", "note": "The step is Si–O + H₂O → Si–OH + H–O. In r²SCAN another route's end, with the products placed otherwise, lies 0.82 eV under this one's, so the barrier from there is that much higher. The two paths differ in whether Zn44–O89 changes, so some of the functionals' spread may come from that.", "HSE06": 2.01, "HISS": 1.98, "r²SCAN": 1.76, "r²SCAN+rVV10": 1.53, "RPBE": 2.53}], "agreement": {"margin": 0.05, "all methods": {"on_each_member's_sign": {"agree": 3, "disagree": 0}, "on_each_pair's_order": {"agree": 2, "disagree": 0, "too_close_to_tell": 1}}, "HISS against HSE06": {"on_each_member's_sign": {"agree": 3, "disagree": 0}, "on_each_pair's_order": {"agree": 3, "disagree": 0}, "mean_difference": -0.0733, "mean_absolute_difference_as_percent_of_the_mean_size": 3.8, "mean_absolute_difference_in_changes_between_members_as_percent_of_their_mean_size": 13.6}, "r²SCAN against HSE06": {"on_each_member's_sign": {"agree": 3, "disagree": 0}, "on_each_pair's_order": {"agree": 3, "disagree": 0}, "mean_difference": -0.2, "mean_absolute_difference_as_percent_of_the_mean_size": 10.4, "mean_absolute_difference_in_changes_between_members_as_percent_of_their_mean_size": 22.0}, "r²SCAN+rVV10 against HSE06": {"on_each_member's_sign": {"agree": 3, "disagree": 0}, "on_each_pair's_order": {"agree": 3, "disagree": 0}, "mean_difference": -0.37, "mean_absolute_difference_as_percent_of_the_mean_size": 19.2, "mean_absolute_difference_in_changes_between_members_as_percent_of_their_mean_size": 42.4}, "RPBE against HSE06": {"on_each_member's_sign": {"agree": 3, "disagree": 0}, "on_each_pair's_order": {"agree": 2, "disagree": 0, "too_close_to_tell": 1}, "mean_difference": 0.41, "mean_absolute_difference_as_percent_of_the_mean_size": 21.3, "mean_absolute_difference_in_changes_between_members_as_percent_of_their_mean_size": 33.9}}}]}